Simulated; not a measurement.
{"formula": "Tl2MoO4", "space_group": "C2", "property": "second-order optical susceptibility", "method": {"name": "r²SCAN perturbation theory to third order, for the electrons at low frequency with the ions held", "program": "The DFT code, with our own scripts for the figures over directions", "known_error": "In our tests on 17 crystals with gaps over 1.5 eV in r²SCAN, a main entry was typically 15% from the one measured with infrared light and at worst 3 times it, in NaNO₂, and small entries were far rougher."}, "notes": ["The response has local fields but no excitons, and keeps r²SCAN's own gap, which is about 3.5 eV on its k-mesh, though a mesh can miss the band edges.", "d is half of χ⁽²⁾, in Voigt's notation with x along a, y along b and z normal to both. Symmetry, and Kleinman's at low frequency, gives the entries that aren't listed, and all change sign in the inverted crystal.", "A powder's d is Kurtz and Perry's root mean square over orientations, which ignores phase matching. The largest d is a size, without its sign.", "The tests that give the known error had no compound of Tl.", "The values leave out spin–orbit coupling.", "The remaining notes are on the crystal's structure and ground state.", "In a wide-gap oxide of Ti, V, Nb, Ta, Mo or W, the gap in r²SCAN is typically 0 to 15% below the measured edge of absorption, by our tests.", "With spin–orbit coupling a gap in r²SCAN is usually too narrow, so it needn't be nearer the real one than the gap without."], "structure": {"cell": {"a": 10.454, "b": 6.498, "c": 8.046, "beta": 91.41}, "sites": [["Tl", "2a", 0, 0, 0], ["Tl", "2b", 0, 0.0422, 0.5], ["Tl", "4c", 0.164, 0.4974, 0.8183], ["Mo", "4c", 0.1609, 0.5194, 0.3075], ["O", "4c", 0.0506, 0.7259, 0.3024], ["O", "4c", 0.0841, 0.3151, 0.1973], ["O", "4c", 0.1981, 0.4369, 0.5125], ["O", "4c", 0.1973, 0.0928, 0.7943]], "relaxed_in": "r²SCAN", "starting_structure": "a calculated one from the Materials Project"}, "values": {"powder_d_pm_per_V": 2.73, "largest_d_with_pump_and_harmonic_polarised_alike_pm_per_V": 4.25, "light_polarised_for_that_d": "at θ = 87° from z and φ = 33° from x", "d_pm_per_V": {"d16": 3.93, "d23": -2.01, "d22": -1.82, "d14": 0.36}, "refractive_indices_for_light_polarised": {"along b": 2.04, "at θ = 16° from z and φ = 180° from x": 2.045, "at θ = 74° from z and φ = 0° from x": 2.103}, "miller_ratio_pm_per_V": 0.079}, "ground_state": {"method": "r²SCAN", "program": "dft", "energy_above_hull_meV_per_atom": 0, "magnetic_order": "none"}, "notes_on_the_results": {"notes": ["Miller's ratio is the powder's d over the cube of the mean linear susceptibility. The run bounds its own numerical error at 0.01 pm/V in an entry of d."]}, "run_times": {"this_property": ["r²SCAN DFPT Raman tensors and χ⁽²⁾ with their ground state (14 atoms, 18 k-points, 48-point k-mesh for the density and further k-points of its own for the field's response): 2.6 min on 16 vCPUs (Intel Xeon)."]}}